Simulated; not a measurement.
{"formula": "HfTiPd14", "space_group": "P4/mmm", "property": "orbital make-up of the electronic states", "method": {"name": "r²SCAN, with Löwdin's projections of the states", "program": "our DFT code", "known_error": "In our tests on 61 crystals, our DFT code and VASP agreed within 0.05 eV on a centre and 1 point on a share nine times in ten, but another choice of orbitals often changes a share by 10 to 60% of itself, and typically moves a centre by 0.1 eV, or by 0.3 for an early metal's d and 0.7 for a metal's p."}, "notes": ["Our DFT code projects the states on free atoms' orbitals, made orthogonal by Löwdin's method, and our own script averages over energy, so counts and shares are approximate.", "A shell's centre is the mean energy of the middle 80% of its filled states, over all its element's atoms, and its marks are the means around their 10% and 90% points. Its count includes its share of the bonds, so a formally empty shell has one too.", "Energies are from the Fermi level, and states are counted down to −12 eV, or −17 for Hf 5d and Ti 3d. A shell may have gaps between its marks, so its centre is a mean and needn't be a level. Weight in a distant band can pull a mark far out, and the centre too.", "Densities of states are of both spins, and are converged to about 5%, except beside narrow peaks and in dips. Those at the Fermi level are averaged over about 0.1 eV, so beside a steep edge they take in its tail.", "The rest of the states lies in shells that aren't named, such as most elements' outer s, or in no orbital, as between the atoms. Most metals' empty p shells aren't projected on, so their neighbours' counts and shares take in part of that weight.", "These states are calculated without spin–orbit coupling, which would split Hf 5d."], "structure": {"cell": {"a": 5.563, "c": 7.835}, "sites": [["Hf", "1a", 0, 0, 0], ["Ti", "1c", 0.5, 0.5, 0], ["Pd", "1b", 0, 0, 0.5], ["Pd", "1d", 0.5, 0.5, 0.5], ["Pd", "2e", 0, 0.5, 0.5], ["Pd", "2f", 0, 0.5, 0], ["Pd", "8r", 0.2523, 0.2523, 0.2449]], "relaxed_in": "r²SCAN", "starting_structure": "a calculated one from the Alexandria database"}, "values": {"filled_shells": {"Hf 5d": {"electrons_per_atom": 2.7, "centre_eV": -3.32, "lower_mark_eV": -5.1, "upper_mark_eV": -0.9}, "Ti 3d": {"electrons_per_atom": 2.6, "centre_eV": -2.59, "lower_mark_eV": -4.8, "upper_mark_eV": -0.6}, "Pd 4d": {"electrons_per_atom": 9.3, "centre_eV": -2.72, "lower_mark_eV": -4.7, "upper_mark_eV": -0.7}}, "states_at_the_fermi_level_per_eV_per_atom": 0.87, "mean_states_per_eV_per_atom_in_ranges_from_the_fermi_level": {"−1.5 to 0 eV": 1.42, "−0.3 to 0 eV": 1.05, "0 to 0.3 eV": 0.67, "0 to 1.5 eV": 0.5}, "shares_at_the_fermi_level_percent": {"Pd 4d": 77, "Ti 3d": 5, "Hf 5d": 3, "the rest": 15}, "states_at_the_fermi_level_per_eV_per_atom_of_its_element": {"Hf 5d": 0.39, "Ti 3d": 0.75, "Pd 4d": 0.76}}, "ground_state": {"method": "r²SCAN", "program": "our DFT code", "energy_above_hull_meV_per_atom": 33, "magnetic_order": "none"}, "notes_on_the_results": {"notes": ["Within 1.5 eV of the Fermi level the density of states, per eV and atom and averaged over about 0.1 eV, is highest (1.82) at the lower end of that range. Within 1.5 eV of the Fermi level it is lowest (0.28) at +0.70 eV."]}, "run_times": {"this_property": ["Our DFT code, r²SCAN single point with density of states (16 atoms, 245 k-points, 1,296-point k-mesh for the density of states): 53 s on 16 vCPUs (Intel Xeon)."]}}